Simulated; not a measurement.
{"formula": "Na2TiWO6", "space_group": "P4mm", "property": "band gap", "method": {"name": "HSE06, without phonons or spin–orbit coupling, but for the values that name the coupling", "program": "dft", "known_error": "In our tests on 25 oxides of early transition metals to which it gave 2 to 4 eV, HSE06 missed the measured gap, mostly an edge of absorption, by 0.4 eV on average, and was usually too wide."}, "notes": ["The change that spin–orbit coupling makes to the gap is from HSE06 made self-consistent with it."], "structure": {"cell": {"a": 5.42, "c": 3.96}, "sites": [["Na", "2c", 0.5, 0, 0], ["Ti", "1a", 0, 0, 0.5217], ["W", "1b", 0.5, 0.5, 0.5221], ["O", "1a", 0, 0, 0.0795], ["O", "1b", 0.5, 0.5, 0.066], ["O", "4d", 0.2555, 0.2555, 0.5758]], "relaxed_in": "r²SCAN", "starting_structure": "a calculated one from the Alexandria database"}, "values": {"band_gap_eV": 2.95, "gap_type": "indirect, but nearly direct", "valence_top_at": "Z", "conduction_bottom_at": "Γ", "least_direct_gap_eV": 2.96, "least_direct_gap_at": "Γ", "band_gap_with_spin_orbit_eV": 2.94, "least_direct_gap_with_spin_orbit_eV": 2.95}, "ground_state": {"method": "r²SCAN", "program": "dft", "energy_above_hull_meV_per_atom": 38, "band_gap_eV": 1.94, "band_gap_with_spin_orbit_eV": 1.93, "magnetic_order": "none"}, "run_times": {"this_property": ["HSE06 single point with band energies, 2 runs (10 atoms): 13 s (45 k-points, bands at 1 k-point) and 16 s (108 k-points, bands at 3 k-points) on 16 vCPUs (Intel Xeon).", "HSE06+SOC single point with band energies (10 atoms, 45 k-points, bands at 1 k-point): 51 s on 16 vCPUs (Intel Xeon).", "Together these used 21 vCPU-minutes."]}}